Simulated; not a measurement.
{"formula": "Pd2CuSn", "space_group": "Fm-3m", "property": "Bader charges", "method": {"name": "r²SCAN, with Bader's analysis of the density", "program": "our DFT code", "known_error": "In our tests on over 100 crystals, our DFT code's and VASP's mean charges of an element differed by 0.01 e in the median, and by about 0.3 e at most, in perchlorates, where our DFT code's match a calculation with all the electrons."}, "notes": ["A Bader charge is not an oxidation state: in a salt it's usually smaller, and in an alloy it also counts how the atoms share the space.", "Our own script averages the atoms' charges, and gives any maximum of the density on a bond between two like atoms of a non-metal or metalloid to those atoms.", "Electrons between the atoms, as in an electride, count as an atom's unless the density has a maximum there.", "The values leave out spin–orbit coupling."], "structure": {"cell": {"a": 6.266}, "sites": [["Pd", "8c", 0.25, 0.25, 0.25], ["Cu", "4a", 0, 0, 0], ["Sn", "4b", 0.5, 0.5, 0.5]], "relaxed_in": "r²SCAN", "starting_structure": "a calculated one from the Alexandria database"}, "values": {"mean_charges_e": {"Pd": -0.48, "Cu": 0.22, "Sn": 0.73}, "mean_basin_volumes_Å3": {"Pd": 16.9, "Cu": 11.9, "Sn": 15.8}}, "ground_state": {"method": "r²SCAN", "program": "our DFT code", "energy_above_hull_meV_per_atom": 11, "magnetic_order": "none"}, "run_times": {"this_property": ["Our DFT code, r²SCAN single point with Bader charges (4 atoms, 15×15×15 k-mesh): 10 s on 4 vCPUs (AMD EPYC)."]}}